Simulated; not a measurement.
{"material": "amorphous Si₂N₂O", "defect": "Cu in place of Si", "method": "These results are calculated by density functional theory, in the hybrid HSE06 unless a key names another functional. The film is modelled by 6 periodic cells, with no surface, which were chosen from 32 for a low energy, a wide gap and few dangling bonds. First the learned potential PET-MAD-S 1.6 quenched 1 from the melt at about 60 K/ps, with springs to keep hot anions from pairing; learned NEP potentials quenched 5 from the melt at about 4 K/ps and a chosen density, with springs against gas molecules, and the learned PET-MAD-S 1.6 annealed those. r²SCAN then aged each by keeping whichever of over 100 local disturbances lowered it, and r²SCAN+rVV10 relaxed it to zero stress. Plain r²SCAN then relaxed its atoms once more. Each site is a random Si atom of a cell. The film only relaxes about the defect, and isn't melted or annealed with it, so an impurity that was there during growth may be bonded otherwise. Our plane-wave PAW DFT code relaxed each charge at fixed volume and spin, first in r²SCAN (500 eV) from distorted starts and from the neighbouring charges' structures, and then in HSE06 (450 eV) from the best of those, at the k-point (¼, ¼, ¼), with Γ too for the band edges. Spin–orbit coupling and zero-point motion are left out. Charged cells have Kumagai and Oba's correction, and vertical levels that of Gake et al., both in our own code, with the film's dielectric constants from perturbation theory in r²SCAN, at Γ in one to three of its cells.", "known_error": "In our tests, mostly on vacancies, H and main-group guests in oxides and nitrides, a site's thermodynamic level in HSE06 moved by 0.05 eV in VASP at the same structures (root mean square), by 0.2 in a cell four times as large, and by 0.2 with 60% more starts, which moved a mean of six sites by 0.1. Most hardly moved, and a few by 1 eV or more. Those starts moved HSE06's vertical levels by 0.4 eV, and formation energies in both HSE06 and r²SCAN by 0.2, apart from two sites in Si₃N₄. Where we compared them, HSE06's gaps of such cells lay from about 1.5 eV under measured ones (SiO₂ and AlN) to about 1 over (Nb₂O₅), so whether a level near an edge is in a real film's gap isn't settled.", "check_against_measurements": "We found no measured level of an identified defect in an amorphous nitride. In HSE06, eleven vertical levels in amorphous oxides were 0.9 eV from measured absorption, photoemission and detrapping energies (root mean square), which misses our bar of 0.6, though an absorption also has the attraction that these leave out. The error in a change was 1.2 eV, against 2.1 for predicting none. HSE06's thermodynamic levels in two silicate glasses failed against redox potentials in melts: under 80% of pairs were in order, and changes were worse than predicting none. A melt compensates each charge and these cells don't, and the errors follow the defect's charge, by about 1 eV for each unit.", "definitions": "A level is the Fermi level at which two relaxed charges are equal in energy, whatever barrier lies between them. A vertical level keeps the atoms of its first charge, and has no attraction between electron and hole. Each method's edges are its own highest filled and lowest empty levels of the same cell with nothing added. They can be tail states, and they and the film's own traps can lie on the miscoordinated atoms that a fast quench leaves. U is the level at which a charge gains an electron less that at which it loses one. It is given only at sites where every carrier is on or beside the defect, and the spin on the Cu changes in both steps with no bond between anions made or broken, so its mean needn't be the difference of the mean levels. A carrier counts as spread if under about half of it lies in a sphere of 15 atoms' volume. So small a cell can't hold a shallow, hydrogen-like state. A state with no unpaired electron is spin-restricted. Each method has its own state of each charge, which is the lowest that it found, except that one with a spread carrier has to be 0.7 eV lower to count, and one with a carrier trapped elsewhere 0.5 eV. Charges that weren't tried can be lower, as the film itself can trap further carriers. A bond is any contact within 0.45 Å of the covalent radii's sum that no third atom bridges at over 80°. Formation energies have the Fermi level at the method's own valence edge, and exchange atoms with fcc Cu and Si. They leave out what the glass itself gained, where undoing the defect shows a gain. If the Cu held all the change, its formal valence would be the charge plus 4. An atom's spin or share is that in its Voronoi cell.", "charges_tried": ["0", "−1", "−2"], "charges_left_out_as_too_large_for_the_cell": ["−3"], "site": "2 of 6", "place_angstrom": [0.39, 1.11, 0.57], "bonds_of_the_Si_that_was_there_in_r2scan": "O at 1.61, N at 1.75, N at 1.77, N at 1.78 Å", "the_host_cells_atoms_by_number_of_bonds_in_r2scan": {"N": {"3": 44}, "O": {"2": 21, "3": 1}, "Si": {"4": 43, "5": 1}}, "structure_before_relaxing_made_from_the_r2scan_host": {"lattice_angstrom": [[11.263, -0.016, 0.034], [-0.017, 10.903, 0.056], [0.034, 0.056, 10.665]], "positions_angstrom": {"N1": [6.02, 0.72, 3.54], "N2": [8.65, 7.94, 7.77], "N3": [4.71, 7.51, 4.01], "N4": [7.74, 3.04, 8.18], "N5": [6.32, 3.41, 5.76], "N6": [2.37, 7.29, 5.45], "N7": [6.5, 10.7, 0.97], "N8": [9.62, 5.68, 1.91], "N9": [10.69, 3.6, 8.2], "N10": [6.73, 6.62, 5.93], "N11": [1.25, 10.53, 1.09], "N12": [2.36, 8.03, 0.31], "N13": [1.79, 3.39, 8.07], "N14": [4.74, 6.95, 9.86], "N15": [2.64, 7.97, 8.29], "N16": [6.69, 5.69, 8.48], "N17": [4.61, 8.49, 6.54], "N18": [7.08, 6.24, 0.83], "N19": [3.99, 10.61, 2.2], "N20": [11.16, 1.14, 9.6], "N21": [6.16, 3.87, 10.51], "N22": [10.05, 3.63, 3.53], "N23": [0.13, 8.1, 6.72], "N24": [7.45, 0.67, 6.04], "N25": [9.88, 1.01, 4.5], "N26": [3.45, 3.3, 0.99], "N27": [0.91, 2.76, 0.24], "N28": [10.05, 10.53, 7.37], "N29": [9.3, 9.41, 5.38], "N30": [0.41, 9.38, 9.29], "N31": [7.08, 8.58, 10.02], "N32": [9.05, 10.04, 9.87], "N33": [0.37, 3.45, 5.36], "N34": [3.88, 5.75, 7.33], "N35": [4.93, 4.99, 4.56], "N36": [2.87, 6.47, 2.73], "N37": [0.07, 6.18, 4.13], "N38": [4.34, 9.75, 10.13], "N39": [4.14, 2.52, 3.79], "N40": [4.3, 4.11, 8.98], "N41": [4.5, 10.82, 5.25], "N42": [9.05, 2.83, 6.14], "N43": [6.81, 9.15, 4.66], "N44": [0.33, 7.7, 1.61], "O45": [0.87, 5.58, 6.73], "O46": [2.13, 9.99, 6.81], "O47": [8.67, 4.71, 10.08], "O48": [5.34, 8.25, 1.4], "O49": [2.15, 9.01, 3.32], "O50": [10.62, 1.09, 1.84], "O51": [9.45, 7.24, 10.31], "O52": [1.65, 5.37, 0.57], "O53": [4.24, 11.06, 7.78], "O54": [6.55, 0.19, 8.98], "O55": [9.15, 7.69, 3.39], "O56": [7.66, 3.94, 2.01], "O57": [3.64, 3.22, 6.32], "O58": [5.13, 4.85, 2.14], "O59": [8.9, 5.35, 7.1], "O60": [8.79, 10.11, 2.89], "O61": [8.21, 1.54, 2.19], "O62": [2.38, 0.68, 3.57], "O63": [4.5, 1.57, 9.88], "O64": [5.68, 2.27, 1.63], "O65": [7.86, 5.13, 4.17], "O66": [1.39, 3.97, 2.74], "Si67": [9.17, 3.78, 7.54], "Si68": [4.98, 9.83, 1.1], "Si69": [5.76, 7.96, 5.31], "Si70": [3.78, 10.08, 6.59], "Si71": [7.27, 4.25, 9.29], "Si72": [7.35, 10.28, 10.2], "Si73": [10.47, 6.95, 2.75], "Si74": [2.31, 10.43, 2.49], "Si75": [4.16, 0.69, 3.67], "Si76": [7.44, 2.35, 6.53], "Si77": [3.55, 8.22, 9.74], "Si78": [7.74, 6.49, 7.34], "Si79": [1.84, 6.79, 1.35], "Si80": [8.65, 8.37, 9.45], "Si81": [8.77, 5.95, 0.44], "Si82": [2.97, 7.76, 3.92], "Si83": [6.52, 4.7, 1.21], "Si84": [4.6, 3.12, 10.29], "Si85": [6.26, 10.78, 5.0], "Si86": [4.7, 3.4, 5.12], "Si87": [1.82, 3.86, 1.15], "Si88": [3.39, 7.29, 6.86], "Si89": [8.44, 8.99, 4.02], "Si90": [8.8, 4.58, 2.96], "Si91": [10.44, 10.63, 9.03], "Si92": [3.3, 4.08, 7.65], "Si93": [0.54, 2.77, 9.19], "Si94": [6.69, 1.04, 2.08], "Si95": [9.17, 0.13, 5.87], "Si96": [4.92, 0.19, 9.16], "Si97": [4.42, 5.98, 3.3], "Si98": [4.96, 5.7, 8.7], "Si99": [6.57, 5.06, 5.15], "Si100": [9.43, 0.71, 2.86], "Si101": [6.05, 7.44, 0.16], "Si102": [0.29, 4.42, 3.88], "Si103": [0.62, 4.0, 6.96], "Si104": [0.92, 8.96, 0.34], "Si105": [0.73, 6.83, 5.68], "Si106": [1.29, 8.92, 7.8], "Si107": [9.85, 8.82, 6.84], "Si108": [4.48, 3.11, 2.29], "Si109": [10.15, 2.64, 4.91], "Cu110": [0.39, 1.11, 0.57]}}, "gap_in_hse06_ev": 4.63, "gap_in_r2scan_ev": 3.67, "levels": [{"charges": "0/−1", "above_valence_edge_in_hse06_ev": 0.61, "below_conduction_edge_in_hse06_ev": 4.01, "above_valence_edge_in_r2scan_ev": -0.03}, {"charges": "−1/−2", "above_valence_edge_in_hse06_ev": 1.95, "below_conduction_edge_in_hse06_ev": 2.67, "above_valence_edge_in_r2scan_ev": 1.78}], "vertical_levels": [{"from_charge": "0", "to_charge": "−1", "above_valence_edge_in_hse06_ev": 1.5, "below_conduction_edge_in_hse06_ev": 3.13}, {"from_charge": "−1", "to_charge": "−2", "above_valence_edge_in_hse06_ev": 2.74, "below_conduction_edge_in_hse06_ev": 1.88}, {"from_charge": "−2", "to_charge": "−1", "above_valence_edge_in_hse06_ev": 1.21, "below_conduction_edge_in_hse06_ev": 3.42}], "u_by_charge_in_hse06_ev": {"−1": 1.34}, "states_in_hse06": [{"charge": "0", "unpaired_electrons": 1, "carriers": "on or beside the defect", "lowest_of_the_charges_tried_at_fermi_levels": "below 0.61 eV", "formation_energy_in_r2scan_ev": 7.23, "bonds_of_the_added_Cu": "O at 1.83, N at 1.90, N at 1.92, N at 1.96 Å", "atoms_with_most_spin": [{"atom": "N11", "spin": 0.64, "from_the_added_atom_angstrom": 2.0, "bonds": "Si at 1.77, Si at 1.80, Cu at 1.96 Å"}, {"atom": "Cu110", "spin": -0.27}, {"atom": "N20", "spin": 0.18, "from_the_added_atom_angstrom": 1.9, "bonds": "Si at 1.72, Si at 1.72, Cu at 1.90 Å"}, {"atom": "N27", "spin": 0.16, "from_the_added_atom_angstrom": 1.9, "bonds": "Si at 1.70, Si at 1.71, Cu at 1.92 Å"}], "other_minima": [{"uncorrected_energy_over_this_in_hse06_ev": -0.12, "unpaired_electrons": 1, "carriers": "some trapped elsewhere in the film"}, {"uncorrected_energy_over_this_in_hse06_ev": 0.07, "unpaired_electrons": 3}, {"uncorrected_energy_over_this_in_hse06_ev": 0.16, "unpaired_electrons": 3}], "unpaired_electrons_tried_in_either_method": [1, 3], "starts": {"HSE06": 6, "r²SCAN": 18}, "largest_force_ev_per_angstrom": 0.026, "relaxed_positions_of_atoms_that_moved_over_0.15_angstrom": {"N11": [1.19, 10.36, 1.16], "N20": [11.41, 1.18, 9.37], "N27": [0.64, 3.02, 0.12], "O50": [10.95, 0.88, 2.24], "Si104": [0.85, 8.83, 0.33]}}, {"charge": "−1", "unpaired_electrons": 0, "carriers": "on or beside the defect", "lowest_of_the_charges_tried_at_fermi_levels": "above 0.61 eV and below 1.95 eV", "formation_energy_in_r2scan_ev": 7.2, "correction_included_in_hse06_ev": 0.23, "bonds_of_the_added_Cu": "O at 1.81, N at 1.91, N at 1.91, N at 1.94 Å", "other_minima": [{"uncorrected_energy_over_this_in_hse06_ev": 0.26, "unpaired_electrons": 2}], "unpaired_electrons_tried_in_either_method": [0, 2], "starts": {"HSE06": 2, "r²SCAN": 15}, "largest_force_ev_per_angstrom": 0.02, "relaxed_positions_of_atoms_that_moved_over_0.15_angstrom": {"N11": [1.15, 10.36, 1.16], "N20": [11.42, 1.14, 9.4], "N27": [0.63, 3.0, 0.16], "O50": [10.96, 1.17, 2.3]}}, {"charge": "−2", "unpaired_electrons": 1, "carriers": "on or beside the defect", "lowest_of_the_charges_tried_at_fermi_levels": "above 1.95 eV", "formation_energy_in_r2scan_ev": 8.98, "correction_included_in_hse06_ev": 1.01, "bonds_of_the_added_Cu": "O at 1.85, N at 1.96, N at 2.01, N at 2.01 Å", "atoms_with_most_spin": [{"atom": "Cu110", "spin": 0.7}], "unpaired_electrons_tried_in_either_method": [1], "starts": {"HSE06": 1, "r²SCAN": 12}, "largest_force_ev_per_angstrom": 0.023, "relaxed_positions_of_atoms_that_moved_over_0.15_angstrom": {"N11": [1.23, 10.37, 1.18], "N20": [11.3, 1.19, 9.29], "N27": [0.69, 3.08, 0.1], "O50": [10.85, 1.12, 2.26], "O52": [1.86, 5.42, 0.53]}}]}